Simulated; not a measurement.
{"property": "core-level binding energies and their shifts (XPS)", "surface": "4H-SiC(0001), with one OH on each top Si atom", "species": "HfF4 (hafnium tetrafluoride), adsorbed whole. Its Hf is bonded to 3 O of the surface. It accepts 3 hydrogen bonds.", "structure_from": "r²SCAN+rVV10 in our DFT code relaxed it, after a search with a learned potential. It's the lowest structure found in which the adsorbate stays whole, and its reactions, which may lead lower, weren't searched for. In that functional it lies at -1.87 eV from the clean slab and the free adsorbate.", "series": ["Core levels after adsorption of compounds of Hf on 4H-SiC(0001), with one OH on each top Si atom, changing the ligands", "Core levels after adsorption of the compounds MF4 on 4H-SiC(0001), with one OH on each top Si atom, changing the central atom M"], "slab": "The slab was cut from the bulk crystal, with 4 bilayers and an H-capped back. The lowest bilayer and its H are held. The best arrangements from annealing with the learned potential PET-MAD-S were at most 0.01 eV lower in DFT. Here its cell has 48 C, 48 Si, 24 H, 12 O, Hf and 4 F in all, on 0.98 nm², which makes 1.02 of the added species per nm². The full, ordered layer is an idealised ending. It ends on a hexagonally stacked bilayer, which is one of this polytype's two sorts of terrace.", "definition": "A binding energy is the energy that takes one electron out of that atom's core shell, with the other electrons relaxed and the nuclei held, as in the main line of an X-ray photoelectron spectrum (XPS). It counts from the clean face's vacuum level, with the substrate's own lines held where they are on the clean face, as spectra are aligned in practice. A measured spectrum counts from the sample's Fermi level, and so lies several eV lower, so it's the distances between the lines here, the substrate's included, that compare with one. A shift is this line less the other, so that a positive one is a higher binding energy. Its initial-state part is the change in the depth of the shell's Kohn–Sham level without a hole, and its final-state part is the rest, which is negative where the hole is better screened. Satellites, multiplets and vibrations are left out.", "method": "Plane-wave PAW DFT in VASP 6.6.1, in r²SCAN, HSE06 and PBEsol, all on that one structure, with a cutoff of 450 eV, real-space projectors, Gaussian smearing of 0.05 eV, the Γ point, and the Coulomb kernel cut off across the vacuum. The PAW files are C, Si_GW, H, O, Hf_sv_GW and F. Each energy is the difference of two self-consistent total energies, with and without the hole (ΔSCF). The hole is spherical and has no spin, and the rest of the core is frozen. The runs have no spin. The electron leaves the slab. Our own classical correction turns the thin slab, with a hole in every cell, into a thick solid with one hole. It treats the hole as a charge in a layered dielectric (after Komsa and Pasquarello, Phys. Rev. Lett. 110, 095505, 2013), whose permittivity is the slab's own answer to a field in r²SCAN. With a hole the bands' fillings are held, with few or no empty bands, so VASP's warnings of too few bands and of their order are expected. The energy is minimised until a step gains under 3 meV, or for at most 16 steps (twice, if those still gain over 30), in PBEsol from the ground state's orbitals, and then in each other functional from the last one's. That aims at the state which grows out of the ground state, though where the hole pulls an empty level down, electrons can drift into it. Charges are Bader's, from critic2, and count the hole's own. They're only a rough guide to a shift, since a hole makes its atom's basin swell, and the border between two atoms of one element moves easily. So a species' gain of Bader electrons overstates what the hole draws from the slab, most of all where its atom is bonded to the surface. A bond here is a distance within about 0.4 Å of the sum of two covalent radii.", "scale": "The calculation gives only differences, so each functional is made to match one measured line of each element, which no shift depends on: Hf 4f7/2 at 14.2 eV from the Fermi level in hafnium (as given by the X-Ray Data Booklet), with HSE06 made to match r²SCAN on HfCl4 gas instead; F 1s at 694.31 eV in HF gas (as given by Beach, 1985); O 1s at 539.9 eV in H2O gas (as given by Ozaki et al., 2016); C 1s at 290.84 eV in CH4 gas (as given by Wang and Chong, 2025); Si 2p3/2 at 107.1 eV in SiH4 gas (our estimate from the 107.3 eV that Ozaki et al., 2016 give for Si 2p, which we take for the doublet's centre). ", "known_errors": "Our lab check was on bare and ended faces of Si, Ge, diamond and SiC, small organic molecules on Si and Ge, and bare III–V faces. r²SCAN missed 31 measured shifts between two lines of one element in one sample by 0.12 eV on average, or 25% of their mean size (HSE06 by 0.12 eV and PBEsol by 0.14 eV), and by 0.6 at most, and had the right sign in 24 of the 25 of 0.2 eV or more. It missed 6 distances between lines of unlike elements by 0.17 eV on average, or 0.06% (HSE06 by 0.16 eV and PBEsol by 0.24 eV), and by 0.3 at most. In a change of those from one species or surface to another it missed by 0.23 eV, or 25% of the changes' mean size. That met our own marks. It had no case like this one, with such a species on this sort of substrate, so these values' errors may be larger. A transition metal's own line in a compound is less sure: r²SCAN missed 6 measured shifts of Ti, Cr, Fe and Co between gases by 0.45 eV on average, or 18% (HSE06 by 0.30 eV). The scale of Hf is set in a metallic crystal, and carries over to other materials less well. On such scales r²SCAN's binding energies of gases were off from measurements by -0.1 to +0.1 eV for Sn, -1.2 to -0.3 eV for Ti, -1.1 to -0.3 eV for Cr, +0.3 to +0.4 eV for Fe and +0.2 to +0.9 eV for Co (at most 0.3%), and no other element was tested. A distance between such a line and another element's has that error too, and shifts between like compounds should be surer. On the molecules by which we chose the PAW files, r²SCAN's shifts differed on average from those of all-electron PySCF, whose whole core relaxes, by 0.04 eV for Hf (2%; 3 molecules; 0.25 eV in the final-state part alone), 0.03 eV for F (3%; 8 molecules; 0.01 eV in the final-state part alone), 0.03 eV for O (2%; 8 molecules; 0.05 eV in the final-state part alone), 0.05 eV for C (1%; 10 molecules; 0.03 eV in the final-state part alone) and 0.18 eV for Si (7%; 6 molecules; 0.11 eV in the final-state part alone). In tests on a few insulators and semiconductors, a line moved by 0.03 eV on average and 0.16 at most with the holes twice as far apart, at the same coverage (21 holes, in PBEsol); by 0.03 eV on average and 0.10 at most with a thicker slab (9 holes, in PBEsol); by 0.01 eV on average and 0.08 at most with a finer k-mesh (15 holes, in PBEsol); by 0.03 eV on average and 0.13 at most with a cutoff of 600 eV and exact projectors (9 holes, in r²SCAN). Between our thin slabs of one compound, the distance of the substrate's own lines from each other varies by up to about 0.4 eV (0.7 in SrTiO₃). No shift of a surface species from a free molecule was checked against measurements, and such a one also has the error of the face's vacuum level. The lines are for this coverage, and include the field of the species in the other cells. In three PBEsol tests outside metals, a quarter of the coverage moved a line by 0.14 to 0.37 eV, or 14 to 27% of the species' change to the vacuum level. A line also depends on its structure: bonds 0.02 Å shorter moved one molecule's Hf 4f by 0.22 eV.", "substrate": {"about": "Its own lines are of a hole on one atom near the clean slab's middle, which is only 6 Å under its outermost atoms, moved by their initial-state shifts to the mean of that element's atoms there.", "binding_energy_eV": {"Si 2p3/2": {"r²SCAN": 105.33, "HSE06": 105.47, "PBEsol": 105.29}, "C 1s": {"r²SCAN": 287.65, "HSE06": 287.85, "PBEsol": 287.87}}, "electronic_permittivity_in_the_slab's_middle_in_r²SCAN": 6.6, "change_of_the_vacuum_level_from_the_clean_face's_in_r²SCAN_eV": 1.67}, "lines": [{"line": "Hf 4f7/2", "atom": "Hf1", "which_is": "Hf in HfF4, bonded to 4 F, and to 3 O of the surface", "atoms_like_it_with_itself": 1, "bond_lengths_ang": {"F": [1.89, 1.97, 1.97, 1.97], "surface O": [2.4, 2.4, 2.4]}, "height_over_the_clean_face's_outermost_heavy_atom_ang": 1.7, "binding_energy_eV": {"r²SCAN": 22.02, "HSE06": 22.04, "PBEsol": 21.62}, "shifts": [{"from": "free HfF4's Hf bonded to 4 F", "eV": {"r²SCAN": -3.19, "HSE06": -3.24, "PBEsol": -3.23}, "initial-state_part_in_r²SCAN_eV": -1.42, "final-state_part_in_r²SCAN_eV": -1.77}], "in_r²SCAN": {"bader_charge_without_and_with_the_hole_e": [2.76, 3.0], "species'_gain_of_bader_electrons_with_the_hole": 0.25, "correction_for_the_hole's_images_already_included_eV": 3.76}}, {"line": "F 1s", "atom": "F2", "which_is": "F in HfF4, bonded to Hf", "atoms_like_it_with_itself": 1, "bond_lengths_ang": {"Hf": [1.89]}, "height_over_the_clean_face's_outermost_heavy_atom_ang": 3.6, "binding_energy_eV": {"r²SCAN": 688.71, "HSE06": 688.63, "PBEsol": 688.78}, "shifts": [{"from": "free HfF4's F bonded to Hf", "eV": {"r²SCAN": -3.89, "HSE06": -3.96, "PBEsol": -3.83}, "initial-state_part_in_r²SCAN_eV": -2.6, "final-state_part_in_r²SCAN_eV": -1.29}], "in_r²SCAN": {"bader_charge_without_and_with_the_hole_e": [-0.66, 0.06], "species'_gain_of_bader_electrons_with_the_hole": 0.15, "correction_for_the_hole's_images_already_included_eV": 4.08}}, {"line": "F 1s", "atom": "F3", "which_is": "F in HfF4, bonded to Hf", "atoms_like_it_with_itself": 3, "bond_lengths_ang": {"Hf": [1.97]}, "hydrogen_bonds": ["accepted from O, 1.63 Å from the H"], "height_over_the_clean_face's_outermost_heavy_atom_ang": 1.9, "binding_energy_eV": {"r²SCAN": 689.19, "HSE06": 689.12, "PBEsol": 689.23}, "shifts": [{"from": "free HfF4's F bonded to Hf", "eV": {"r²SCAN": -3.4, "HSE06": -3.47, "PBEsol": -3.39}, "initial-state_part_in_r²SCAN_eV": -1.94, "final-state_part_in_r²SCAN_eV": -1.46}], "in_r²SCAN": {"bader_charge_without_and_with_the_hole_e": [-0.73, 0.02], "species'_gain_of_bader_electrons_with_the_hole": 0.14, "correction_for_the_hole's_images_already_included_eV": 3.76}}, {"line": "O 1s", "atom": "O4", "which_is": "surface O bonded to H and Si, and to Hf of the species", "atoms_like_it_with_itself": 3, "bond_lengths_ang": {"H": [0.98], "Si": [1.68], "species Hf": [2.4]}, "hydrogen_bonds": ["donated to O, 2.16 Å from the H"], "height_over_the_clean_face's_outermost_heavy_atom_ang": 0.0, "binding_energy_eV": {"r²SCAN": 537.49, "HSE06": 537.48, "PBEsol": 537.39}, "in_r²SCAN": {"bader_charge_without_and_with_the_hole_e": [-1.47, null], "correction_for_the_hole's_images_already_included_eV": 3.34}}], "agreement_of_the_functionals": {"shifts_whose_sign_they_agree_on": 3, "shifts_whose_sign_they_disagree_on": 0, "their_mean_span": "0.09 eV, or 3% of the shifts' mean size"}, "clean_face's_top_atoms'_binding_energies_in_r²SCAN_eV": ["O bonded to H and Si, 0.0 Å deep: 536.83"], "structure": {"about": "In Å, with z along the outward normal. The atoms with lines are numbered, and the rest of the species and the slab's nearest atoms follow.", "cell_ang": [[10.652, 0.0, 0.0], [-5.326, 9.225, 0.0], [0.0, 0.0, 25.0]], "atoms": ["Hf1 0.00 0.00 0.00", "F2 0.00 0.00 1.89", "F3 1.96 0.00 0.17", "O4 0.79 -1.49 -1.70", "F -0.99 -1.70 0.17", "F -0.98 1.70 0.17", "H 1.01 -2.35 -1.29", "H 3.06 -0.03 -1.04", "H -1.56 -2.63 -1.04", "H -1.50 2.67 -1.04", "Si 0.88 -1.54 -3.38", "O 0.89 1.43 -1.70", "O -1.68 0.06 -1.70", "H 1.52 2.06 -1.29", "H -2.54 0.30 -1.29", "O 3.79 0.01 -1.70", "O -1.89 -3.28 -1.70", "O -1.90 3.28 -1.70", "C 0.00 0.00 -3.95", "C -0.01 -3.08 -3.95", "C 2.66 -1.53 -3.94", "O 0.88 -4.47 -1.69", "O 3.53 -3.00 -1.70", "Si -1.78 0.01 -3.38", "Si -1.79 -3.09 -3.32", "Si 0.90 1.54 -3.38", "Si 0.90 -4.60 -3.34", "Si 3.57 0.00 -3.32", "Si 3.56 -3.07 -3.34"]}, "run_times": ["the ground state of a slab in VASP, in PBEsol and then r²SCAN and then HSE06, with its answer to a field (137 atoms): 949 s on 16 vCPUs (AMD EPYC).", "a core hole of a slab in VASP, in PBEsol and then r²SCAN and then HSE06, 4 runs (137 atoms): 761 to 825 s each on 16 vCPUs (AMD EPYC, Intel Xeon)."]}